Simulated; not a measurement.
{"formula": "SrRu2O6", "space_group": "P-31m", "property": "pair of antisites", "of": {"defect": "Ru and Sr on each other's sites", "charge": 0}, "method": {"name": "r²SCAN supercell, relaxed in a fixed cell", "program": "dft", "known_error": "It wasn't checked against measurement; in seven tests a larger cell changed it by up to 0.34 eV, and may change it by more where the two atoms aren't neighbours or leave their sites."}, "notes": ["Two nearby atoms of unlike elements, from among Ru and Sr, were exchanged in an antiferromagnetic supercell of 72 atoms that repeats every 10.4 Å, and all atoms were relaxed in the fixed cell.", "Only the neutral defect was calculated, though in a crystal with a gap a charged one may cost less.", "The remaining notes are on the crystal's structure and ground state.", "r²SCAN can choose the wrong magnetic order, or give one to a crystal that really has none."], "caution": "The crystal's structure or ground state is in some doubt; see the notes after the results.", "structure": {"cell": {"a": 5.216, "c": 5.254}, "sites": [["Sr", "1a", 0, 0, 0], ["Ru", "2d", "1/3", "2/3", 0.5], ["O", "6k", 0.379, 0, 0.2998]], "relaxed_in": "r²SCAN", "starting_structure": "a calculated one from the Materials Project"}, "values": {"energy_to_exchange_two_nearby_atoms_eV": 6.37}, "ground_state": {"method": "r²SCAN", "program": "dft", "energy_above_hull_meV_per_atom": 0, "magnetic_order": "antiferromagnetic"}, "notes_on_the_results": {"notes": ["The pair is Ru–Sr (4.00 Å), whose exchange takes 6.37 eV.", "The mean distance to the atoms that were nearest to each site goes from 1.94 to 2.48 Å with Sr on Ru's site and from 2.53 to 2.35 Å with Ru on Sr's site. The distances that shorten by 0.4 Å or more, to under 3.6 Å, are 1 O–Ru from 2.53 to 1.84 Å, 2 O–Ru from 2.53 to 1.96 Å, 1 O–Ru from 2.53 to 2.06 Å, 3 O–Sr from 3.60 to 2.68 Å, 3 Ru–Sr from 4.00 to 3.56 Å, 2 O–Sr from 3.60 to 2.80 Å and 19 more, which may include new bonds. Besides, 1 Ru, 2 Sr and 5 O move by 0.6 to 1.1 Å.", "The exchanged atoms' moments: Ru +1.0 μB, against +1.4 on its own site. Each is counted in a sphere whose size follows the atom's shortest bond, so part of a change can come from that. The crystal's gap in r²SCAN is 1.07 eV, and the swap leaves 1.0 electrons in it, about 0.4 eV above the valence band, and 2.0 empty states in it, about 0.8 eV above the valence band. Further empty levels lie down to about 0.1 eV under the conduction band, and further filled levels lie up to about 0.3 eV above the valence band.", "A learned potential (PET-OMat) gave DFT its first guess, and found no other low minimum by pushing the atoms around this pair, leaving aside any in which it goes back.", "The remaining notes are on the crystal's structure and ground state.", "Without a U, the gap in r²SCAN of a compound with moments on an open d shell can be several times too narrow.", "The ground state leaves out spin–orbit coupling, which is strong on Ru, and can change or remove the moments, and with them the order and any gap."]}, "run_times": {"this_property": ["The learned potential PET-OMat, relaxations of a supercell with an antisite pair (72 atoms, 1 defect position): 82 s on 16 vCPUs (AMD EPYC).", "r²SCAN relaxation in a fixed cell, 2 runs (72 atoms, 2×2×2 k-mesh, spin-polarised): 8.3 min (9 steps) and 21 min (22 steps) on 16 vCPUs (AMD EPYC).", "r²SCAN single point, 2 runs (72 atoms, spin-polarised): 77 s (2×2×2 k-mesh) and 5.5 min (3×3×3 k-mesh) on 16 vCPUs (AMD EPYC).", "r²SCAN single point, 2 runs (18 atoms, spin-polarised): 11 s (108 k-points) and 14 s (32 k-points) on 4 vCPUs (AMD EPYC).", "Together these used 10 vCPU-hours.", "Its runs, timed or not, include those on the perfect crystal."]}}